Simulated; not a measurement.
{"formula": "Tc2O3Cl4", "space_group": "C2/m", "property": "magnetic moments under pressure", "method": {"name": "r²SCAN+rVV10, from cells of slightly less and more volume with the shape and atoms relaxed, at 0 K", "program": "dft", "known_error": "In our tests of r²SCAN on three strongly magnetic metals, the net moment's fall with pressure was within 12% of the measured one in two of them, but three times too small in YFe₂, and in 29 crystals whose d ln m/d ln V was 1 or more, another meta-GGA found no magnetic order in half, and typically differed by a factor of two in the rest."}, "notes": ["The remaining notes are on the crystal's structure and ground state.", "Without a U, r²SCAN+rVV10 can turn an insulating oxide or halide with moments into a metal.", "r²SCAN+rVV10 can give a metal moments that are too large, or that the real one lacks, and can choose the wrong order."], "caution": "Some of these results are doubtful; see the notes after them.", "values": {"log_moment_slope_with_log_volume": null, "hydrostatic_bulk_modulus_GPa": null}, "structure": {"cell": {"a": 15.019, "b": 3.696, "c": 6.659, "beta": 99.85}, "sites": [["Tc", "4i", 0.0519, 0, 0.2683], ["O", "2a", 0, 0, 0], ["O", "4i", 0.4503, 0, 0.7195], ["Cl", "4i", 0.1008, 0, 0.6386], ["Cl", "4i", 0.1979, 0, 0.2213]], "relaxed_in": "r²SCAN+rVV10", "starting_structure": "a guess, made by putting other elements into another crystal's structure, and relaxing or resizing it with learned potentials"}, "ground_state": {"method": "r²SCAN+rVV10", "program": "dft", "energy_above_hull_meV_per_atom": 0, "magnetic_order": "antiferromagnetic"}, "notes_on_the_results": {"notes": ["Under pressure the cell's shape doesn't follow smoothly, so the numbers that follow may be far off, and don't count as results. With 2% less and more volume (steps of 0.02 in ln V), and the shape and atoms relaxed, in the same magnetic order, the pressure changes by +0.56 and −0.44 GPa, which is a bulk modulus of 24.9 GPa. Each 1% of volume changes a by 0.90%, b by 0.05% and c by 0.22%, and the angles too. The integral of the spin density's size, which is 0.33 μB per atom, changes by −0.60% when squeezed and by +0.52% when stretched, so d ln m/d ln V is 0.28."]}, "run_times": {"this_property": ["r²SCAN+rVV10 relaxation in a fixed cell, 9 runs (9 atoms, 560 k-points, spin-polarised): from 55 s (3 steps) to 2.5 min (6 steps) on 16 vCPUs (Intel Xeon), summing to 12 min."]}}